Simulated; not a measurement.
{"formula": "Ag6TaNbS8", "space_group": "P-4m2", "property": "large polarons", "method": {"name": "r²SCAN+rVV10, by Fröhlich's model and Feynman's solution of it, from the band masses, the Born charges and the vibrations at Γ, with the response to a field in r²SCAN", "program": "dft", "known_error": "In our tests on six simple semiconductors and halides, the electrons' coupling lay within 20% of the value that follows from measurements in five (listed by Devreese, arXiv:cond-mat/0004497) and was half of it in CuCl (whose measured phonon we took from memory), and holes, edges of d or f bands and compounds of Pb, Bi or Po weren't tested."}, "notes": ["Spin–orbit coupling is left out. Where an edge is made of the levels of Ta, other than s levels, it can change that carrier's mass severalfold, and the other values change with the mass.", "Masses are in electron masses, at the polar phonons' energy from each band edge, and α is the Fröhlich coupling. The model leaves out short-range forces, which can trap a carrier whatever its α.", "The remaining notes are on the crystal's structure and ground state.", "r²SCAN+rVV10 puts Cu's and Ag's filled d levels too high, so such a compound's gap is typically 0.6 to 1.1 eV too narrow, and can close."], "caution": "Some of these results are doubtful; see the notes after them.", "values": {"electron_frohlich_coupling": null, "electron_polaron_binding_meV": null, "electron_polaron_mass_m_e": null, "hole_frohlich_coupling": 0.265, "hole_polaron_binding_meV": 11, "hole_polaron_mass_m_e": 0.85, "mean_longitudinal_polar_phonon_meV": 40}, "structure": {"cell": {"a": 8.489, "c": 6}, "sites": [["Ag", "1a", 0, 0, 0], ["Ag", "1b", 0.5, 0.5, 0], ["Ag", "4i", 0.2488, 0.2488, 0.5], ["Ta", "1c", 0.5, 0.5, 0.5], ["Nb", "1d", 0, 0, 0.5], ["S", "4j", 0.2253, 0, 0.2743], ["S", "4k", 0.2756, 0.5, 0.2762]], "relaxed_in": "r²SCAN+rVV10", "starting_structure": "a guess, made by putting other elements into another crystal's structure, and relaxing or resizing it with learned potentials"}, "ground_state": {"method": "r²SCAN+rVV10", "program": "dft", "energy_above_hull_meV_per_atom": 37, "magnetic_order": "none"}, "notes_on_the_results": {"notes": ["ε∞ is 4.69 and ε₀ is 5.05, and 1/ε∞ − 1/ε₀, as a mean over directions, is 0.0152. The longitudinal polar modes that screen most lie between 18 and 49 meV.", "Electrons: the conductivity mass is 1.5, and α uses ⟨√m⟩² = 1.5. Summed over the polar modes, α is 0.35, and with a mean phonon of 40 meV the length √(ħ/2mω) is 8.0 Å. The polaron is bound by 14.1 meV, and its mass is 1.6. None of these numbers for the electrons counts as a value, since in r²SCAN+rVV10 another valley, or a flat stretch of the band, lies within 0.05 eV of their edge, and the model leaves that out.", "Holes: the conductivity mass is 0.82, and α uses ⟨√m⟩² = 0.86, over 3 bands. Summed over the polar modes, α is 0.26, and with a mean phonon of 40 meV the length √(ħ/2mω) is 10.5 Å. The polaron is bound by 10.7 meV, and its mass is 0.85. By direction and band, the masses run from about 0.55 to 3.3 or more, so one mass stands for them only roughly.", "The lowest vibration at Γ, at 11 cm⁻¹, is too near zero to tell whether the crystal would distort."]}, "run_times": {"this_property": ["r²SCAN+rVV10 finite-difference Γ-point phonons with their ground state (16 atoms, 54 k-points): 1.8 min on 16 vCPUs (AMD EPYC).", "r²SCAN DFPT permittivity and Born charges with their ground state (16 atoms, 54 k-points, further k-points of its own for the field's response): 19 s on 16 vCPUs (AMD EPYC).", "r²SCAN+rVV10 single point with band energies, 4 runs (16 atoms, 24 k-points): from 10 s (bands at 19 k-points) to 21 s (bands at 49 k-points) on 16 vCPUs (AMD EPYC), summing to 61 s.", "r²SCAN+rVV10 single point with band energies (16 atoms, 24 k-points, bands at 6 k-points): 16 s on 4 vCPUs (AMD EPYC).", "Together these used 51 vCPU-minutes."]}}